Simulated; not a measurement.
{"fragment": "Br2", "formula": "Br2", "face": "Mo(111)", "about": "Part of a network of reactions for the thermal atomic layer deposition of Mo on itself. The slab was cut from the crystal at rev-vdW-DF2's lattice (a = 3.149 Å), and is 9.7 Å thick, with its lowest 50% of atoms held. In rev-vdW-DF2 its surface energy is 8% above that of the lowest face that was tried, (110). In rev-vdW-DF2's tests of this slab with Cl, CO and an adatom, a finer k-mesh than the energies' moved an energy of adsorption by up to 0.03 eV (1.5%), a wider cell (where the site was the same) by 0.010 eV (0.6%), and more held layers by 0.06 eV (3.7%), where the percentages are of those energies' mean size.", "method": "Plane-wave PAW DFT. rev-vdW-DF2 made the structures and vibrations, from starts that learned potentials proposed, and r²SCAN+rVV10, optB88-vdW and RPBE are single points on those structures. optB88-vdW is close kin to rev-vdW-DF2, so their agreement shows little, and RPBE has no dispersion, so it binds large fragments too weakly. A star marks what is adsorbed. Each fragment is alone in its cell on a clean face, where a film that grows is crowded and rough. Energies are electronic, with no zero-point energy unless they say so. The slab is Mo84, with its lowest 42 atoms held, in a cell of 1.20 nm² by 25 Å, with a dipole correction. Its k-mesh is 2×2 shifted for structures and 3×3 shifted for energies, which are extrapolated from a Gaussian smearing of 0.2 eV. Each energy had a search for lower electronic states. rev-vdW-DF2's also tested for a magnet, and the other methods have spin only where it found one. Free molecules and solids were relaxed in rev-vdW-DF2 too, in cells and meshes of their own, and each method has one cutoff for them and the slab. Atoms count as bonded within 1.22 times the sum of their covalent radii plus 0.1 Å, and hollows of different stacking aren't told apart. Wavenumbers are with the slab held still, so by the reduced mass the stretch of a bond to one of its atoms is too low, by up to about half where that atom is much the lighter.", "search": "The learned potential PET-MAD relaxed 40 starts, which were made by docking it at random sites. Another learned potential relaxed 48 more starts. DFT relaxed 2 of the proposed structures.", "known_errors": ["Against 9 binding energies of H, O and small molecules on Ru, Rh and Ir, derived from measurements, the mean absolute error was 0.33 eV (29% of the mean size) in rev-vdW-DF2, 0.49 (43%) in r²SCAN+rVV10, 0.33 (29%) in optB88-vdW and 0.29 (25%) in RPBE. In rev-vdW-DF2, all of them were too strong. RPBE's error is mostly that of NH₃ and two alkanes, which it binds too weakly or not at all. In rev-vdW-DF2, 7 differences between them of over 0.2 eV (0.61 on average) were 25% off, and 100% had the right sign. So rev-vdW-DF2 missed our pass mark (0.2 eV and 25%, with differences under 50% off and 85% right in sign). Trends between faces are barely tested. No measured case had a halogen, a precursor or a large ligand, or was on Mo or a compound.", "A random 75 early fragments were searched again, about three times as hard and from another seed. In rev-vdW-DF2 that found a state over 0.1 eV lower (3% of a mean formation energy) in 6 of them, by at most 0.8 eV. The larger ones among them had had about 50 to 65 starts on PET-MAD, where later ones have 112."], "first_starts_that_became_something_else_on_PET-MAD": {"2 Br*": 40}, "outcome": "No minimum was found in which it stays whole. In rev-vdW-DF2 the lowest of its starts relaxed to 2 Br*.", "run_times": ["a search for a fragment's poses with the learned potential PET-MAD (86 atoms): 176 s on 16 vCPUs (Intel Xeon).", "relaxations with a learned potential, and not DFT (86 atoms): 6 s on one shared H100.", "rev-vdW-DF2 relaxation of a slab, 3 runs (84 to 86 atoms): 71 to 183 s each on 16 vCPUs (AMD EPYC, Intel Xeon).", "rev-vdW-DF2 single point on a slab, with a search for lower electronic states, 2 runs (84 atoms): 55 to 929 s each on 16 vCPUs (AMD EPYC, Intel Xeon).", "r²SCAN+rVV10 single point on a slab, with a search for lower electronic states (84 atoms): 183 s on 16 vCPUs (AMD EPYC).", "optB88-vdW single point on a slab, with a search for lower electronic states (84 atoms): 81 s on 16 vCPUs (Intel Xeon).", "RPBE single point on a slab, with a search for lower electronic states (84 atoms): 168 s on 16 vCPUs (Intel Xeon)."]}